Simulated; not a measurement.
{"film": "amorphous GeSe₂", "guest": "Cu", "charge": "+1", "method": "Plane-wave PAW DFT in our DFT code, at Γ, in fixed periodic cells with one added atom of the guest. Many starts were proposed by a learned potential, and r²SCAN found every structure here, with a cutoff of 330 eV, coarse grids and a held total spin. Energies are single points at those structures, with a free spin and the program's search for lower electronic states, in r²SCAN, r²SCAN+rVV10 and PBEsol at 570 eV, and in HSE06 and DD-PBE0 at 510 eV. (The cutoffs are smooth, and the program's warnings quote their upper ends, 10% higher.) Another method may prefer another site, spin or path than r²SCAN's. DD-PBE0 is PBE0 with 1/ε∞ of exact exchange, here 0.18. A full shell with a wide gap was tested for a magnetic state only in r²SCAN. There is no spin–orbit coupling, and no thermal or zero-point term. A cell's highest filled and lowest empty Kohn–Sham levels are given where they lie at the guest, shifted for its images, which can put them outside the gap.", "cells": "The film is modelled by 6 periodic cells, with no surface, which were chosen from 10 for a low energy and a wide gap. First a learned NEP potential quenched them from the melt at a median rate of about 0.5 K/ps under 0.3 GPa, and the learned PET-MAD-S 1.6 annealed those. r²SCAN, in an earlier build of our DFT code, then aged each by keeping whichever of over 100 local disturbances lowered it, and r²SCAN+rVV10 relaxed it to zero stress. This record uses 3 of them. ", "check_against_measurements": "This film and charge haven't been checked. In the method's main check, which it missed, singly charged ions' barriers in SiO₂ and As₂Se₃ were about a quarter too low. Six looser comparisons were from 56% too low to 31% too high, and four disputed or doubtful measurements were missed by factors of 2 to 9.", "known_errors": "Cells' barriers scatter by a median 21% of their mean. A missed chain leaves a barrier too high, and a missed site too low. Searched twice as hard from another seed, 11 barriers under 2.8 eV moved by a mean of 7% (37% at worst). Higher ones are usually too high: 11 moved by a mean of 12% (39% at worst), mostly downwards. The RPA, at r²SCAN's structures, differed from 113 full shells' barriers by a mean of 4%, and VASP's r²SCAN from 14 barriers by 1%. In cells four times as large, 9 barriers at charge +1 moved by a mean of 1.4%, and 3 other saddles weren't found again. Real films have rarer and deeper traps, and other defects, than a few small cells do.", "film_alone": {"atoms_in_a_cell": {"Ge": 34, "Se": 68}, "density_g_per_cm3": 4.15, "r²SCAN_permittivity_at_Γ_as_a_median_of_three_cells": {"static": 7.86, "optical": 5.7}, "flaws_summed_over_these_cells": {"Ge with 2 bonds": 5, "Ge with 3 bonds": 3, "Se with 3 bonds": 4, "Se with 1 bonds": 1}}, "definitions": "A cell's barrier is the highest top on the lowest chain of hops found that takes the guest from its lowest site to a site at least 10 Å away, and counts from the lowest site. The search, in r²SCAN, pulled the guest from the low sites in many directions, ran elastic bands between some of them, converged the saddles that mattered, and relaxed to both sides of each. The other methods were run only at the first site and r²SCAN's one or two highest tops, so they can miss their own highest. It's that atom's own barrier, with no field and no other defect. The charge is the whole cell's, and the barrier has no correction for its images. The film's strain energy is that of its atoms as they stand, with the guest taken away, over the untouched film. Its lasting change compares the last site with the first, each emptied and relaxed. Two of the film's atoms count as bonded up to 0.33 Å over their covalent radii's sum, unless both are Si, Ge, B or P and they share two or more N, O or C neighbours. A bond is listed as broken or made only if their distance also changes by over 0.5 Å, and a metal's contacts with metals, Si or Ge aren't listed.", "this_charge's_mean_energy_over_the_stablest_at_mid-gap_eV": {"r²SCAN": 0.06, "HSE06": 0.01}, "mean_barrier_eV": {"r²SCAN": 0.88, "r²SCAN+rVV10": 0.86, "PBEsol": 0.83, "HSE06": 0.85, "DD-PBE0": 0.84}, "methods_spread_percent_of_r²SCAN's": 6, "methods_agree_on_the_cells'_order": true, "rates": {"about": "log₁₀ of the rate a second of such a move, from each method's mean barrier, with an assumed prefactor of 10¹³ a second, no field, and the film and the charge unchanged. An error of 0.2 eV is 1.5 powers of ten at 400 °C.", "100 °C": {"r²SCAN": 1.1, "r²SCAN+rVV10": 1.4, "PBEsol": 1.8, "HSE06": 1.5, "DD-PBE0": 1.7, "r²SCAN's_slowest_and_fastest_cells": [-3.6, 3.9]}, "400 °C": {"r²SCAN": 6.4, "r²SCAN+rVV10": 6.6, "PBEsol": 6.8, "HSE06": 6.6, "DD-PBE0": 6.7, "r²SCAN's_slowest_and_fastest_cells": [3.8, 8.0]}}, "by_cell": {"cell 1": {"search": "169 pulls and 15 bands met 72 sites and 12 converged saddles, in 7,524 force calls, of which the last 3,909 gained little or nothing.", "barrier_eV": {"r²SCAN": 0.67, "r²SCAN+rVV10": 0.65, "PBEsol": 0.6, "HSE06": 0.66, "DD-PBE0": 0.66}, "r²SCAN": {"lowest_site": {"film's_bonds_changed": "none", "neighbours_Å": "Se 2.32, Se 2.35, Se 2.37", "guest's_Bader_charge_e": 0.4, "cell's_moment_μB": 0, "film's_strain_energy_eV": 0.06, "atoms_within_3.6_Å_of_the_guest_xyz": "Se -2.12 -0.35 0.88; Se 0.75 1.75 -1.37; Se 1.85 -1.25 0.80; Se -0.75 -2.18 -2.15; Ge 1.25 -2.73 -1.06; Ge -2.85 1.79 0.28; Ge 0.54 3.33 0.41; Ge 0.76 -2.03 2.84"}, "highest_top": {"distance_from_the_lowest_site_Å": 2.5, "film's_bonds_changed_since_then": "none", "neighbours_Å": "Se 2.37, Se 2.48, Ge 2.61, Se 2.76, Ge 2.91, Se 2.92, Se 3.12", "guest's_Bader_charge_e": 0.43, "cell's_moment_μB": 0, "film's_strain_energy_eV": 0.21, "atoms_within_3.6_Å_of_the_guest_xyz": "Se 0.12 -1.29 1.98; Se -1.25 2.04 -0.66; Ge -2.26 -0.58 1.17; Se -1.95 -1.54 -1.19; Ge 0.78 2.00 -1.96; Se 2.45 1.54 -0.35; Se 1.83 -2.19 -1.24; Ge 0.84 -3.17 0.71; Ge -2.71 0.53 -1.92"}, "hops": [{"top_eV": 0.67, "neighbours_at_the_top_Å": "Se 2.37, Se 2.48, Ge 2.61, Se 2.76, Ge 2.91, Se 2.92, Se 3.12", "next_site_eV": 0.42, "neighbours_there_Å": "Se 2.37, Se 2.45, Se 2.47, Ge 2.82, Ge 2.91", "guest_moves_Å": 3.5, "film's_largest_move_Å": 0.4}, {"top_eV": 0.57, "neighbours_at_the_top_Å": "Se 2.42, Se 2.50, Ge 2.60, Se 2.66, Se 2.93", "next_site_eV": 0.15, "neighbours_there_Å": "Ge 2.43, Se 2.45, Se 2.48, Se 2.53", "guest_moves_Å": 2.6, "film's_largest_move_Å": 0.3}, {"top_eV": 0.62, "neighbours_at_the_top_Å": "Se 2.29, Se 2.32, Se 2.49", "next_site_eV": 0.14, "neighbours_there_Å": "Se 2.38, Ge 2.42, Se 2.44, Se 2.48", "guest_moves_Å": 4.7, "film's_largest_move_Å": 0.3, "lesser_sites_passed": 2}, {"top_eV": 0.56, "neighbours_at_the_top_Å": "Ge 2.29, Se 2.42, Se 2.48, Ge 2.79, Se 3.02", "next_site_eV": 0.33, "neighbours_there_Å": "Ge 2.31, Se 2.40, Se 2.45, Se 2.52, Ge 2.92", "guest_moves_Å": 2.4, "film's_largest_move_Å": 0.9}], "film's_bonds_changed_at_the_end": "none", "lasting_change_in_the_film_eV": 0.0}}, "cell 2": {"search": "359 pulls and 18 bands met 103 sites and 34 converged saddles, in 14,023 force calls, of which the last 4,118 gained little or nothing.", "barrier_eV": {"r²SCAN": 0.72, "r²SCAN+rVV10": 0.73, "PBEsol": 0.64, "HSE06": 0.68, "DD-PBE0": 0.65}, "r²SCAN": {"lowest_site": {"film's_bonds_changed": {"made": {"Ge–Se": 1}}, "neighbours_Å": "Ge 2.31, Se 2.36, Se 2.43, Se 2.48, Ge 2.94", "guest's_Bader_charge_e": 0.33, "cell's_moment_μB": 0, "film's_strain_energy_eV": 0.45, "atoms_within_3.6_Å_of_the_guest_xyz": "Ge -0.83 -0.43 2.11; Se 1.52 -1.77 -0.33; Se -1.97 0.32 -1.39; Se 0.96 2.27 0.28; Ge -1.03 2.54 -1.07"}, "highest_top": {"distance_from_the_lowest_site_Å": 10.2, "film's_bonds_changed_since_then": {"broken": {"Ge–Se": 1}}, "neighbours_Å": "Se 2.27, Se 2.29, Se 2.98", "guest's_Bader_charge_e": 0.42, "cell's_moment_μB": 0, "film's_strain_energy_eV": 0.35, "atoms_within_3.6_Å_of_the_guest_xyz": "Se 1.06 1.68 1.10; Se -1.34 -0.44 -1.81; Se 1.48 -1.95 -1.70; Ge -0.44 1.73 -2.48; Ge -0.24 1.69 3.08; Se 1.93 1.83 -2.34"}, "hops": [{"top_eV": 0.44, "neighbours_at_the_top_Å": "Se 2.32, Se 2.34, Se 2.43, Ge 2.48", "next_site_eV": 0.17, "neighbours_there_Å": "Se 2.36, Se 2.42, Se 2.48, Se 2.50, Ge 2.52, Ge 3.04", "guest_moves_Å": 1.7, "film's_largest_move_Å": 1.6, "lesser_sites_passed": 1}, {"top_eV": 0.58, "neighbours_at_the_top_Å": "Se 2.28, Se 2.44, Se 2.47, Ge 2.79, Ge 2.84", "next_site_eV": 0.32, "neighbours_there_Å": "Se 2.38, Se 2.39, Se 2.40", "guest_moves_Å": 5.2, "film's_largest_move_Å": 0.7, "lesser_sites_passed": 3}, {"top_eV": 0.68, "neighbours_at_the_top_Å": "Se 2.31, Se 2.31, Se 2.34", "next_site_eV": 0.32, "neighbours_there_Å": "Se 2.37, Se 2.39, Se 2.44, Se 2.97", "guest_moves_Å": 4.2, "film's_largest_move_Å": 0.7, "lesser_sites_passed": 2}, {"top_eV": 0.72, "neighbours_at_the_top_Å": "Se 2.28, Se 2.32, Ge 2.42", "next_site_eV": 0.44, "neighbours_there_Å": "Se 2.29, Se 2.35, Ge 2.48, Se 2.51", "guest_moves_Å": 5.0, "film's_largest_move_Å": 0.9, "lesser_sites_passed": 2}, {"top_eV": 0.7, "neighbours_at_the_top_Å": "Se 2.34, Se 2.51, Ge 2.51, Se 2.53, Se 2.61", "next_site_eV": 0.05, "neighbours_there_Å": "Se 2.33, Se 2.38, Se 2.42, Se 2.64, Ge 3.01", "guest_moves_Å": 3.2, "film's_largest_move_Å": 0.7}, {"top_eV": 0.72, "neighbours_at_the_top_Å": "Se 2.27, Se 2.29, Se 2.98", "next_site_eV": 0.43, "neighbours_there_Å": "Se 2.33, Se 2.40, Se 2.41, Ge 2.97", "guest_moves_Å": 6.0, "film's_largest_move_Å": 0.6, "lesser_sites_passed": 5}], "film's_bonds_changed_at_the_end": {"broken": {"Ge–Se": 1}}, "lasting_change_in_the_film_eV": -0.08}}, "cell 3": {"search": "106 pulls and 7 bands met 63 sites and 11 converged saddles, in 5,106 force calls, of which the last 3,848 gained little or nothing.", "barrier_eV": {"r²SCAN": 1.23, "r²SCAN+rVV10": 1.22, "PBEsol": 1.26, "HSE06": 1.2, "DD-PBE0": 1.22}, "r²SCAN": {"lowest_site": {"film's_bonds_changed": "none", "neighbours_Å": "Se 2.38, Se 2.41, Se 2.44, Se 2.46, Ge 2.64", "guest's_Bader_charge_e": 0.41, "cell's_moment_μB": 0, "highest_filled_level": {"share_on_the_guest": 0.24}, "film's_strain_energy_eV": 0.23, "atoms_within_3.6_Å_of_the_guest_xyz": "Se -2.26 -0.08 0.72; Se 0.40 -1.97 -1.33; Se 0.88 1.77 -1.44; Se 1.14 0.15 2.17; Ge 2.31 1.25 0.22; Ge -2.62 2.33 0.70; Ge -1.82 -2.24 -2.15"}, "highest_top": {"distance_from_the_lowest_site_Å": 10.4, "film's_bonds_changed_since_then": "none", "neighbours_Å": "Ge 2.37, Se 2.51, Se 2.59, Se 2.82", "guest's_Bader_charge_e": 0.39, "cell's_moment_μB": 0, "film's_strain_energy_eV": 0.32, "atoms_within_3.6_Å_of_the_guest_xyz": "Ge 2.27 0.33 0.58; Se -0.23 -2.07 1.41; Se -2.19 1.26 0.56; Se -0.85 0.80 -2.56; Ge -3.01 0.60 -1.55"}, "hops": [{"top_eV": 0.54, "top_is": "the highest point of a pull or a band, as no saddle converged", "neighbours_at_the_top_Å": "Se 2.31, Se 2.40, Se 2.42, Se 2.75", "next_site_eV": 0.14, "neighbours_there_Å": "Se 2.32, Se 2.34, Se 2.40, Se 2.50", "guest_moves_Å": 4.7, "film's_largest_move_Å": 0.4, "lesser_sites_passed": 3}, {"top_eV": 1.12, "neighbours_at_the_top_Å": "Se 2.38, Se 2.51, Se 2.53, Se 2.85", "next_site_eV": 0.91, "neighbours_there_Å": "Se 2.37, Se 2.44, Se 2.44, Se 2.71", "guest_moves_Å": 4.2, "film's_largest_move_Å": 0.4, "lesser_sites_passed": 1}, {"top_eV": 1.16, "neighbours_at_the_top_Å": "Se 2.35, Se 2.35, Se 2.54", "next_site_eV": 0.99, "neighbours_there_Å": "Se 2.36, Se 2.38, Ge 2.39", "guest_moves_Å": 1.9, "film's_largest_move_Å": 0.5}, {"top_eV": 1.23, "neighbours_at_the_top_Å": "Ge 2.37, Se 2.51, Se 2.59, Se 2.82", "next_site_eV": 0.63, "neighbours_there_Å": "Ge 2.35, Se 2.35, Se 2.38, Se 2.96", "guest_moves_Å": 2.4, "film's_largest_move_Å": 0.5}], "film's_bonds_changed_at_the_end": "none", "lasting_change_in_the_film_eV": 0.0}}}, "doubts": ["Some of these results are doubtful; see the notes after them."], "notes_on_the_results": {"doubts": ["At the lowest site in cell 1, the guest binds to or undoes a flaw of the cell's own (Ge with 2 bonds, Se with 3 bonds), which may hold some of the charge, and may be rarer in a real film.", "At the lowest site in cell 2, the guest binds to or undoes a flaw of the cell's own (Ge with 2 bonds), which may hold some of the charge, and may be rarer in a real film.", "At the lowest site in cell 3, the guest binds to or undoes a flaw of the cell's own (Se with 1 bonds), which may hold some of the charge, and may be rarer in a real film."]}, "run_times": ["further relaxations at one charge, in r²SCAN at the searches' cutoff, in our DFT code, 3 runs (103 atoms): 108 to 138 s each on one H200.", "a stretch of the search for hops, in r²SCAN at the searches' cutoff, in our DFT code, 3 runs (103 atoms): 1,063 to 1,913 s each on one H200.", "single points in r²SCAN, with the search for lower states, in our DFT code, 11 runs (102 to 103 atoms): 173 to 3,597 s each on 8 vCPUs (AMD EPYC, Intel Xeon).", "single points in r²SCAN, then r²SCAN+rVV10, then PBEsol, with the search for lower states, in our DFT code, 9 runs (103 atoms): 479 to 750 s each on 8 vCPUs (AMD EPYC).", "single points in HSE06, then DD-PBE0, with the search for lower states, in our DFT code, 9 runs (103 atoms): 49 to 63 s each on one H200.", "relaxations of the film with the guest taken out, in r²SCAN at the searches' cutoff, in our DFT code, 3 runs (102 atoms): 361 to 680 s each on 4 vCPUs (AMD EPYC).", "bands that could complete a lower chain, in r²SCAN at the searches' cutoff, in our DFT code (103 atoms): 36 s on one H100."]}